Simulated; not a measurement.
{"material": "ZnO with Mg on 50% of the cation sites, as a (0001) film at +1% biaxial strain", "series": ["ZnO with n Mg on cation sites, in a cell of 48 formula units, as a film at +1% strain: the number n changes", "ZnO with 24 Mg on cation sites, in a cell of 48 formula units, as a film: the strain changes"], "method": "Plane-wave PAW DFT in our DFT code, with static nuclei, in a neutral periodic cell of 48 formula units, Zn24Mg24O48. Structures were searched with the learned potential PET-MAD, which also proposed the steps, and relaxed on r²SCAN+rVV10's forces at the k-point (¼, ¼, ¼). Values in r²SCAN, PBEsol and LDA are each relaxed again in that functional, on its own lattice, and HSE06's are single points on the r²SCAN+rVV10 structures. Energies, gaps and charges are taken on four k-points that include Γ, after a search for lower electronic states, which also tries spin in the main method, and in the others if the gap is narrow. A gap is between the last filled and the first empty level there, a defect's included. The smooth cutoff is centred at 570 eV, or 510 eV in HSE06. The film is a bulk cell with no surfaces, whose plane is held at this strain from the same composition's stress-free wurtzite phase (positive is tensile). Its height is free. The cations are in one fixed quasi-random arrangement. Coordinations are Hoppe's effective ones, with their weighted bond lengths. The layered structure is the wurtzite's own cell, relaxed with each column's mean buckling held at zero, so it needn't be a minimum. Two cells' levels are lined up by the mean electrostatic potential at their O atoms. There is no vibrational, surface or interface energy.", "known_errors": ["The checks against measurements give mean differences, for r²SCAN+rVV10 unless another method is named. Our marks were set beforehand. A value's is in brackets, and changes between compositions or stresses have to be within 50% of their size, with 80% going the right way.", "The lattice constant a, against AlScN and GaScN films: 0.8% off on 13 values (mark 1%); the changes are 31% off; 9 of 9 go the right way. This met our marks.", "The ratio c/a, against AlScN, AlBN, GaScN and ZnMgO films: 0.9% off on 20 values (mark 1.5%); the changes are 33% off; 12 of 12 go the right way. This met our marks.", "The HSE06 gap, against AlScN, AlBN, AlYN and ZnMgO films: 12% off on 13 values (mark 10%); the changes are 39% off; 7 of 8 go the right way. This missed our marks.", "The dopant's share past which rock salt is lower than wurtzite, against where it first appears in films: 33% off on 4 values (mark 25%). This missed our marks. It's 49% against 35 to 40% in AlScN, 37% against 58% in ZnMgO, and 19% against 30% in AlCrN.", "Other dopants weren't checked, nor the effects of vacancies or strain.", "VASP's r²SCAN+rVV10 differs by 1% on 7 energies (of 339 meV per formula unit on average).", "In undoped crystals, on 33 energies (of 350 meV per formula unit on average), the differences from the RPA are 3% for r²SCAN+rVV10, 5% for r²SCAN, 9% for PBEsol, 6% for LDA and 4% for HSE06.", "A doped cell's stress-free phases are searched twice, the second time harder. So a lower form may remain.", "Another quasi-random arrangement of the dopants changed 36 energies between phases by 5% on average, and 27 meV per formula unit at most."], "energy_over_the_wurtzite_phase_meV_per_formula_unit": {"layered hexagonal (held flat)": {"r²SCAN+rVV10": 115.0, "r²SCAN": 123.1, "PBEsol": 119.2, "LDA": 120.8, "HSE06": 151.6, "methods_agree_on_the_sign": "yes"}}, "lowest_of_these": {"r²SCAN+rVV10": "wurtzite", "r²SCAN": "wurtzite", "PBEsol": "wurtzite", "LDA": "wurtzite", "HSE06": "wurtzite"}, "changes": {"from": "ZnO with Mg on 50% of the cation sites, as a (0001) film at 0% biaxial strain", "the layered hexagonal (held flat) phase's energy over the wurtzite phase's, in meV per formula unit": {"r²SCAN+rVV10": -55.8, "r²SCAN": -54.2, "PBEsol": -51.6, "LDA": -56.4, "HSE06": -55.1, "methods_agree_on_the_sign": "yes"}, "the wurtzite phase's gap, in eV": {"r²SCAN+rVV10": -0.01, "r²SCAN": -0.01, "PBEsol": -0.02, "LDA": 0.0, "HSE06": -0.04, "methods_agree_on_the_sign": "too close to tell"}, "the wurtzite phase's last filled and first empty levels, in eV": {"HSE06": [0.01, -0.04]}}, "phases": {"wurtzite": {"search": "PET-MAD relaxed 17 starts, of which 17 kept this phase, and r²SCAN+rVV10 refined 1.", "r²SCAN+rVV10": {"a_A": 3.28, "c_A": 5.069, "c_over_a": 1.546, "mean_u": 0.3915, "least_and_most_buckling_of_a_column_A": [0.54, 0.56], "volume_per_cation_site_A3": 23.61, "by_element": {"Zn": {"coordination": 4.0, "bond_A": 1.98, "bader_charge_e": 1.27}, "Mg": {"coordination": 4.0, "bond_A": 1.97, "bader_charge_e": 1.73}, "O": {"coordination": 4.0, "bond_A": 1.975, "bader_charge_e": -1.5}}, "mean_stress_in_the_plane_GPa": 1.9}, "r²SCAN": {"a_A": 3.287, "c_A": 5.089}, "PBEsol": {"a_A": 3.287, "c_A": 5.093}, "LDA": {"a_A": 3.247, "c_A": 5.028}, "gap_eV": {"r²SCAN+rVV10": 2.43, "r²SCAN": 2.47, "PBEsol": 1.84, "LDA": 1.98, "HSE06": 3.67}}, "layered hexagonal (held flat)": {"r²SCAN+rVV10": {"a_A": 3.28, "c_A": 4.528, "c_over_a": 1.381, "mean_u": 0.5, "least_and_most_buckling_of_a_column_A": [0.0, 0.0], "volume_per_cation_site_A3": 21.09, "by_element": {"Zn": {"coordination": 3.6, "bond_A": 1.923, "bader_charge_e": 1.29}, "Mg": {"coordination": 4.1, "bond_A": 1.943, "bader_charge_e": 1.74}, "O": {"coordination": 3.8, "bond_A": 1.934, "bader_charge_e": -1.51}}, "mean_stress_in_the_plane_GPa": -18.0}, "r²SCAN": {"a_A": 3.287, "c_A": 4.554}, "PBEsol": {"a_A": 3.287, "c_A": 4.57}, "LDA": {"a_A": 3.247, "c_A": 4.496}, "gap_eV": {"r²SCAN+rVV10": 2.69, "r²SCAN": 2.73, "PBEsol": 2.1, "LDA": 2.25, "HSE06": 3.97}, "last_filled_and_first_empty_levels'_shifts_from_the_wurtzite_phase_eV": {"HSE06": [0.25, 0.56]}}}, "r²SCAN+rVV10_structure_of_the_wurtzite_phase": {"cell_A": [[9.839, 0.0, 0.0], [0.0, 11.361, 0.0], [0.0, 0.0, 10.138]], "fractional_positions": {"Zn": "0.9986 0.9975 0.9996; 0.1692 0.2490 0.9998; 0.0015 0.0011 0.5001; 0.1642 0.2518 0.4996; 0.9999 0.1673 0.7510; 0.1688 0.4159 0.7521; 0.9998 0.6650 0.2489; 0.9994 0.4981 0.5011; 0.0012 0.6669 0.7502; 0.3338 0.1683 0.2519; 0.4998 0.4164 0.2517; 0.5021 0.2504 0.5017; 0.5011 0.9167 0.2498; 0.4979 0.9173 0.7514; 0.8320 0.2495 0.0008; 0.6650 0.0005 0.5011; 0.8335 0.2493 0.5001; 0.6663 0.1674 0.7518; 0.8327 0.4167 0.7510; 0.6644 0.4996 0.0001; 0.8327 0.9153 0.2516; 0.6697 0.5009 0.4993; 0.8329 0.7471 0.5007; 0.6675 0.6669 0.7525", "Mg": "0.9990 0.1657 0.2466; 0.1666 0.4163 0.2480; 0.9998 0.4995 0.9974; 0.1660 0.7495 0.0007; 0.1645 0.9162 0.2506; 0.1651 0.7495 0.5002; 0.1660 0.9175 0.7507; 0.3329 0.0020 0.0015; 0.4993 0.2521 0.9990; 0.3337 0.0006 0.4990; 0.3334 0.1665 0.7479; 0.5019 0.4177 0.7479; 0.3358 0.5005 0.0008; 0.4988 0.7510 0.9993; 0.3338 0.6670 0.2521; 0.3320 0.5000 0.5005; 0.5017 0.7501 0.5014; 0.3319 0.6663 0.7512; 0.6682 0.9989 0.9982; 0.6661 0.1661 0.2491; 0.8329 0.4164 0.2478; 0.8358 0.7501 0.9978; 0.6673 0.6673 0.2482; 0.8337 0.9182 0.7466", "O": "0.9991 0.9991 0.1958; 0.1662 0.2495 0.1961; 0.9997 0.1667 0.4419; 0.1667 0.4176 0.4428; 0.0005 0.0009 0.6959; 0.1665 0.2501 0.6956; 0.0001 0.1662 0.9477; 0.1683 0.4172 0.9487; 0.9997 0.4984 0.1922; 0.1676 0.7499 0.1963; 0.9999 0.6652 0.4457; 0.1676 0.9160 0.4455; 0.0009 0.4991 0.6978; 0.1673 0.7512 0.6954; 0.0010 0.6660 0.9461; 0.1680 0.9162 0.9462; 0.3318 0.0003 0.1971; 0.5003 0.2502 0.1938; 0.3335 0.1678 0.4488; 0.5001 0.4175 0.4488; 0.3316 0.0004 0.6943; 0.5000 0.2509 0.6980; 0.3350 0.1667 0.9426; 0.4993 0.4171 0.9422; 0.3332 0.5007 0.1963; 0.4997 0.7494 0.1950; 0.3336 0.6672 0.4476; 0.4995 0.9162 0.4463; 0.3344 0.5004 0.6955; 0.4994 0.7494 0.6968; 0.3328 0.6668 0.9462; 0.4991 0.9177 0.9476; 0.6674 0.9999 0.1933; 0.8325 0.2497 0.1967; 0.6666 0.1663 0.4437; 0.8339 0.4157 0.4429; 0.6658 0.0005 0.6976; 0.8330 0.2501 0.6957; 0.6651 0.1661 0.9483; 0.8326 0.4165 0.9470; 0.6663 0.5002 0.1965; 0.8337 0.7496 0.1928; 0.6661 0.6670 0.4428; 0.8331 0.9160 0.4488; 0.6679 0.5011 0.6952; 0.8338 0.7505 0.6972; 0.6668 0.6679 0.9490; 0.8328 0.9156 0.9411"}}, "run_times": ["one phase's search with PET-MAD, and its r²SCAN+rVV10 relaxations in our DFT code (96 atoms): 93 s on 4 vCPUs (AMD EPYC).", "one phase's search with PET-MAD, and its r²SCAN+rVV10 relaxations in our DFT code (96 atoms): 87 s on 8 vCPUs (AMD EPYC).", "one phase's r²SCAN+rVV10 relaxations in our DFT code as a clamped film, with starts and steps from PET-MAD (96 atoms): 85 s on 8 vCPUs (AMD EPYC).", "one route's r²SCAN+rVV10 relaxations and elastic bands in our DFT code, with starts and steps from PET-MAD (96 atoms): 464 s on 8 vCPUs (AMD EPYC).", "r²SCAN+rVV10 single points in our DFT code, with a search for lower electronic states and Bader charges (96 atoms): 365 s on 16 vCPUs (AMD EPYC).", "the phases, bands and saddle relaxed again in r²SCAN, in our DFT code, with steps from PET-MAD (96 atoms): 377 s on 8 vCPUs (AMD EPYC).", "r²SCAN single points in our DFT code, with a search for lower electronic states (96 atoms): 113 s on 16 vCPUs (AMD EPYC 9755).", "the phases, bands and saddle relaxed again in PBEsol, in our DFT code, with steps from PET-MAD (96 atoms): 291 s on 8 vCPUs (AMD EPYC).", "PBEsol single points in our DFT code, with a search for lower electronic states (96 atoms): 51 s on 16 vCPUs (Intel Xeon).", "the phases, bands and saddle relaxed again in LDA, in our DFT code, with steps from PET-MAD (96 atoms): 542 s on 8 vCPUs (Intel Xeon).", "LDA single points in our DFT code, with a search for lower electronic states (96 atoms): 106 s on 16 vCPUs (Intel Xeon).", "HSE06 single points in our DFT code, with a search for lower electronic states (96 atoms): 29 s on one H100."]}